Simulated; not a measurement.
{"formula": "Na4OIBr", "space_group": "I4mm", "property": "relaxed structure and formation energy", "method": {"name": "r²SCAN", "program": "dft", "known_error": "On oxides and halides in our tests, it missed measured formation enthalpies by 0.07 eV per atom and volumes by 1% on average. Its competing phases and elements may have used any of our builds. Put on one zero, their energies agreed within 0.13 meV per atom in nine of ten, but about one magnetic run in fifty ended in another state."}, "notes": ["A learned potential took the relaxation's first steps, and DFT finished it. No distortion of lower symmetry was looked for, except any that an order of spins or orbitals brings, so the crystal may be unstable against one.", "The values with spin–orbit coupling rest on a further run, with no atom moved. All the others leave it out.", "The hull is built from a list of measured and predicted phases of these elements, in the same method. Most of those were relaxed by a learned potential and then loosely by DFT, which in a few left the potential's cell as it was.", "A label such as Na1 counts that element's sites, in the structure's order.", "The formation energy is relative to bcc Na, O₂ molecules, solid I₂ and solid Br₂.", "Our list of phases has no other structure of this formula, so none was compared.", "The gap in r²SCAN is typically 20 to 30% too narrow, by our tests."], "structure": {"cell": {"a": 4.565, "c": 15.455}, "sites": [["Na", "2a", 0, 0, 0], ["Na", "2a", 0, 0, 0.2927], ["Na", "4b", 0, 0.5, 0.1418], ["O", "2a", 0, 0, 0.1451], ["I", "2a", 0, 0, 0.8001], ["Br", "2a", 0, 0, 0.4992]], "relaxed_in": "r²SCAN", "before_relaxation": {"source": "a calculated one from the Open Quantum Materials Database", "space_group": "I4mm", "cell": {"a": 4.585, "c": 15.517}, "sites": [["Na", "2a", 0, 0, 0], ["Na", "2a", 0, 0, 0.2945], ["Na", "4b", 0, 0.5, 0.1428], ["O", "2a", 0, 0, 0.146], ["I", "2a", 0, 0, 0.8012], ["Br", "2a", 0, 0, 0.4979]]}}, "values": {"formation_energy_eV_per_atom": -1.536, "energy_above_hull_meV_per_atom": 7, "cohesive_energy_eV_per_atom": 2.93, "band_gap_eV": 2.84, "gap_is_direct": true, "least_direct_gap_eV": 2.84, "density_g_per_cm3": 3.25, "volume_Å3_per_atom": 23.01, "magnetic_order": "none", "formation_energy_with_spin_orbit_eV_per_atom": -1.531, "band_gap_with_spin_orbit_eV": 2.82, "least_direct_gap_with_spin_orbit_eV": 2.82, "dimensions_of_bonding": 3, "is_polar": true, "nearest_neighbours_Å": {"Na–O": 2.24, "Na–I": 3.09, "Na–Br": 3.17}, "neighbours": {"Na1": "1 O at 2.24 Å, 1 I at 3.09 Å, 4 Na at 3.16 Å and 4 Br at 3.23 Å [NaOIBr₄ octahedron]", "Na2": "1 O at 2.28 Å, 1 Br at 3.19 Å and 4 I at 3.23 Å [NaOBrI₄ octahedron]", "Na3": "2 O at 2.28 Å (177° apart), 8 Na (2 at 3.16, 4 at 3.23 and 2 at 3.26 Å), 2 Br at 3.17 Å and 2 I at 3.35 Å [NaO₂Br₂I₂ octahedron]", "O": "6 Na (1 at 2.24 and 5 at 2.28 Å)", "I": "9 Na (1 at 3.09, 4 at 3.23 and 4 at 3.35 Å)", "Br": "9 Na (4 at 3.17, 1 at 3.19 and 4 at 3.23 Å)"}, "lowest_mixture_of_other_formulas": [{"formula": "Na4OI2", "space_group": "I4/mmm", "share_of_atoms": 0.5, "formation_energy_eV_per_atom": -1.457, "structure_is_from": "the Materials Project"}, {"formula": "Na3OBr", "space_group": "Pm-3m", "share_of_atoms": 0.357, "formation_energy_eV_per_atom": -1.559, "structure_is_from": "the Materials Project"}, {"formula": "NaBr", "space_group": "Fm-3m", "share_of_atoms": 0.143, "formation_energy_eV_per_atom": -1.807, "structure_is_from": "the Materials Project"}], "energy_above_that_mixture_meV_per_atom": 7}, "notes_on_the_results": {"notes": ["Through its 1 O, 1 I and 4 Br, Na1 shares faces with 4 Na, edges with 8 Na, and corners with 17 Na (Na–O/Br/I–Na 120 to 180°). Through its 1 O, 4 I and 1 Br, Na2 shares faces with 4 Na, edges with 8 Na, and corners with 17 Na (Na–O/I/Br–Na 117 to 180°). Through its 2 O, 2 I and 2 Br, Na3 shares faces with 8 Na, edges with 2 Na, and corners with 14 Na (Na–O/Br/I–Na 117 to 177°).", "No moments survive from a start with parallel spins.", "The band gap is direct, at Γ."]}, "run_times": {"relaxation_and_ground_state": ["The learned potential PET-MAD, first guess at the structure, which DFT may not use (7 atoms): 14 s on 4 vCPUs (AMD EPYC).", "r²SCAN single point, 3 runs (7 atoms): from 6 s (36 k-points) to 14 s (75 k-points, spin-polarised) on 4 vCPUs (Intel Xeon), summing to 31 s.", "r²SCAN relaxation (7 atoms, 75 k-points, 5 steps): 18 s on 4 vCPUs (Intel Xeon).", "r²SCAN single point with band energies, 2 runs (7 atoms, 75 k-points): 7 s (bands at 3 k-points) and 8 s (bands at 54 k-points) on 4 vCPUs.", "r²SCAN+SOC single point with band energies (7 atoms, 36 k-points, bands at 6 k-points): 12 s on 4 vCPUs (Intel Xeon).", "Together these used 6.0 vCPU-minutes."]}}